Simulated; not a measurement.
{"formula": "Sc8CO4N3", "space_group": "R-3m", "property": "optical response and colour of a metal", "method": {"name": "r²SCAN", "program": "dft", "known_error": "In our tests on 21 metals, its reflectance near 633 nm missed the measured one by 4 percentage points in the median, but by 19 to 28 in copper, TiN and AuAl₂, and in an earlier test by 38 in VN."}, "notes": ["The spectrum is that of independent particles, without local fields or spin–orbit coupling. The free electrons' damping isn't calculated, but taken as 0.1 eV. The transitions between bands are smeared by 0.1 eV, and their lifetimes, which would smooth peaks and dips, are left out.", "A reflectance is a flat surface's at normal incidence, and the colour is that of its mirror reflection in daylight. They and ε are means over polarisations. The film is free-standing and has that mean ε, and the sunlight is AM1.5G. The sphere is far smaller than the wavelength, and a value for a range is a mean over photon energy. The dip is the lowest clear local minimum from 390 to 750 nm, and its place is only rough.", "The lowest plasmon is taken as the first energy at which ε₁ rises through zero with an ε₂ under 2, or under 5 if that zero is sharp. The strongest peak of energy loss can lie far higher."], "structure": {"cell": {"a": 6.351, "c": 15.585}, "sites": [["Sc", "6c", 0, 0, 0.254], ["Sc", "18h", 0.1662, 0.8338, 0.0799], ["C", "3a", 0, 0, 0], ["O", "3b", 0, 0, 0.5], ["O", "9d", 0.5, 0, 0.5], ["N", "9e", 0.5, 0, 0]], "relaxed_in": "r²SCAN", "starting_structure": "a guess, made by putting other elements into another crystal's structure, and relaxing or resizing it with learned potentials"}, "values": {"unscreened_plasma_energy_of_free_electrons_eV": 5.28, "least_unscreened_plasma_energy_over_polarisations_eV": 4.95, "polarisation_of_plasmon_and_onset": "none, as they are those of the mean ε", "lowest_plasmon_eV": 2.12, "interband_onset_eV": null, "width_of_clear_window_above_plasmon_eV": 0.49, "reflectance_percent": {"450 nm": 15, "550 nm": 4, "633 nm": 54, "650 nm": 59}, "permittivity_at_633_nm": {"ε1": -1.3, "ε2": 1.2}, "dip_in_reflectance": {"wavelength_nm": 540, "reflectance_percent": 3}, "interband_ε2": {"0.5 eV": 1.7, "0.75 eV": 0.64, "1 eV": 0.41, "1.25 eV": 0.86, "1.5 eV": 1.1, "2 eV": 0.77, "3 eV": 2.8, "5 eV": 3.8}, "plasmonic_quality_−ε1/ε2_at_633_nm": 1.1, "colour_CIELAB": {"L*": 46, "a*": 57, "b*": 4, "C*": 57}, "sunlight_absorbed_by_an_opaque_piece_percent": 42, "daylight_through_a_10_nm_film_percent": 90, "width_of_hyperbolic_range_eV": 0.0, "absorption_of_a_small_sphere_in_water_um2_per_um3": {"400 to 700 nm": 22, "700 to 1350 nm": 27}, "mean_interband_ε2_from_800_to_2500_nm": 0.81}, "ground_state": {"method": "r²SCAN", "program": "dft", "energy_above_hull_meV_per_atom": 1, "magnetic_order": "none"}, "notes_on_the_results": {"notes": ["The free electrons' plasma energy is 5.28 eV (5.4 across c and 5.0 along c). With the transitions between bands, the lowest plasmon lies at 2.12 eV, where the mean ε₁ rises through zero and ε₂, with the free electrons' part, is 0.95. By axis, the lowest plasmons are: 2.14 eV across c and 2.08 eV along c.", "Up to 8 eV, the mean ε₂ of the transitions between bands has local peaks of 1.1 at 1.6 eV and 3.2 at 3.2 eV. It is already over 1 at 0.3 eV, the lowest energy that is looked at, so no onset is given. But it falls under 1 higher up. Counting only energies below 5 eV, it stays there longest from 1.76 eV, and that stretch ends at 2.62 eV. It stays under 1 from the plasmon up to 2.62 eV, which is a clear window of 0.49 eV.", "At 633 nm, by axis, ε is −1.5 + 0.70i across c and −0.74 + 2.1i along c. Depending on the polarisation, it reflects 66% across c and 30% along c, a contrast of 35 points by the unrounded values.", "Between 0.5 and 5 eV, a small sphere of it in water absorbs with its most prominent peak at 1.77 eV, where its cross-section for each volume is 158 μm² per μm³ and ε is −3.5 + 0.90i for the polarisation that absorbs most. The sphere's plasmon needs ε₁ near −3.5 and a small ε₂."]}, "run_times": {"this_property": ["r²SCAN single point with independent-particle optics (16 atoms, 7×7×7 k-mesh, 167 bands, k·p interpolation between the k-points): 1.8 min on 4 vCPUs (AMD EPYC)."]}}